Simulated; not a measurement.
{"title": "H₂S breaking the last Si–O back bond of (*O)SiF₃, on α-quartz SiO₂(0001) with 9.7 geminal silanols per nm² (after 1 HF)", "sort": "cleavage of the last back bond", "process": "chemical etching, by neutral molecules or atoms in a vacuum, with no ions, light or solvent", "equation": "(*O)SiF₃ + H₂S(g) → *OH + SiF₃(SH)(g)", "notation": "A star marks an atom that is bound to the rest of the solid, a dot a dangling bond, and (g) one molecule or atom in the gas.", "surface": "α-quartz SiO₂(0001) with 9.7 geminal silanols per nm². On the reacting Si atom, F and F took the place of OH and OH. The surface had already been through (*O)₂SiF₂ + HF(g) → (*O)SiF₃ + *OH. Each earlier step gave the lowest such product that a search found, whatever its barrier.", "molecules": ["H₂S, hydrogen sulfide"], "series": [{"series": "A molecule breaks one of a surface atom's bonds (the proton's relay: none; the surface: α-quartz SiO₂(0001) with 9.7 geminal silanols per nm²; the site: 1; the bond: to *O (a back bond); the atom's end groups: F₃; the atom's bonds to the solid: 1; the earlier steps: 1 × HF)", "what_changes": "the etchant", "here": "H₂S"}, {"series": "A molecule breaks one of a surface atom's bonds (the etchant: H₂S; the proton's relay: none; the surface: α-quartz SiO₂(0001) with 9.7 geminal silanols per nm²; the site: 1; the atom's end groups at first: F₂; the kind of bond: one to the solid; the earlier steps' gas: HF)", "what_changes": "the number of earlier steps on that atom", "here": "1, (*O)SiF₃, bond to *O (a back bond)"}], "method": {"slab": "The slab was cut from the bulk crystal, with five planes of Si. Its lowest layers are held at the bulk's places, and their cut bonds are capped with OH. Its top was annealed with the learned potential PET-MAD-S 1.6, and r²SCAN+rVV10 then chose among several forms. For this record DFT relaxed all but the 56 held atoms of the slab's 147 (Si₃₅H₂₇O₈₂F₃), in a periodic cell of 12.88 by 12.88 Å at 120° (1.44 nm²) that is 25 Å high. The cell's sides and the held atoms' places were set beforehand, with our DFT code, another plane-wave PAW code.", "dft": "Plane-wave PAW DFT in VASP 6.6.1, with a cutoff of 500 eV, the Γ point alone, Gaussian smearing of 0.01 eV and a dipole correction. Each gas is one molecule in a box, at the same cutoff. The PAW datasets are VASP's F_GW_new, H_GW, O_GW_new, S_h and Si, whose projectors are applied in real space on slabs. Structures were converged on r²SCAN+rVV10's own forces, to 0.03 eV/Å unless a doubt says otherwise, by our optimiser, in which a learned potential only chooses the next point. Each energy is then a single point from a fresh start, with its total moment held at a whole number. Where a closed shell on a slab had orbitals that polarise easily, or a narrow gap, a start with opposed moments was tried too, and a triplet if that won, if the gap was narrow or, in r²SCAN+rVV10, if one atom had filled and empty levels close together. A molecule with a small gap was tried at other total moments. Other methods began from r²SCAN+rVV10's moments, and on a slab kept an open shell's total. The lowest state is given, and that search can miss a lower one. The values in HSE06-D3(BJ), rev-vdW-DF2 and RPBE are such single points on r²SCAN+rVV10's structures, and not those methods' own minima or saddles. RPBE has no dispersion term, so can put a state that dispersion binds, as it does a large adsorbed molecule, far too high. The values on a finer k-mesh are single points on the same structures. Short launches in RPBE start each run, seed its spins, and print the charges of r²SCAN+rVV10's orbitals, which they then hold still. Their energies and forces, of which VASP can warn, aren't used. HSE06's exact exchange is on VASP's coarser grid (PRECFOCK = Fast), which by an estimate puts about 1% of such cases off by 0.02 to 0.05 eV, or over 10% of a small value.", "search": "Paths were searched with the potential PET-MAD (PET-MAD-S 1.6, learned from r²SCAN without spin), with D3(BJ) added. From 1 choice of reacting atoms it relaxed 195 poses with the bonds half made, tried to climb from 26 of them to saddles, and drove the bonds from 16 other starts, and found 24 paths, repeats included. 5 of the lowest paths were then tried in DFT. The record gives one that runs downhill from the gas if there is one, and otherwise the lowest, preferring those without side reactions. Each saddle has a negative curvature in DFT, and was followed down on both sides. A lower path, or another reaction altogether, may exist. Any barrier between the gas and the path's start wasn't searched for in DFT. Beside those counts, a second search from 29 new starts, with another learned potential, offered DFT two further paths. The path that is given came from it. The lowest product was also sought by a second search, from new starts.", "clusters": "A value “on a cluster” is the slab's in HSE06-D3(BJ), plus the named method's less HSE06-D3(BJ)'s on H9F3O2SSi3, which is cut from each structure around the reacting atoms, with H on its 6 cut bonds. A gas is its own cluster. Those runs are PySCF's, all-electron and scalar-relativistic (X2C), with density fitting and no counterpoise correction. The functionals are in x2c-TZVPPall with added diffuse functions, and the VV10 and rVV10 terms are evaluated on densities that were converged without them. CCSD(T) is on restricted Hartree–Fock orbitals in x2c-TZVPPall, with a frozen core, and without the empty natural orbitals that MP2 and HSE06 hardly fill. MP2 adds those orbitals and the step to x2c-QZVPPall with diffuse functions, without extrapolating. Whatever the cluster leaves out, such as most of a molecule's binding by dispersion, stays the hybrid's. As a test of the cut, the change from r²SCAN+rVV10 to HSE06-D3(BJ) in the barrier differs by 0.00 eV between cluster and slab, or 0% of that value. In six steps of deposition, ωB97M-V's values on a cluster lay a mean 0.07 eV (6%) from its values on the whole slab in our DFT code, mostly binding more, and 0.19 eV (25%) for one adsorption.", "zero_point_terms": "They are harmonic, from the vibrations of 9 atoms at and around the reacting bonds, with all the others held. DFT's are from central differences of 0.03 Å, which soften the turning of an X–H, so that a free H₂'s or HF's reads up to about 200i cm⁻¹. "}, "known_errors": ["Where 17 saddles from the same search were set against experiments, mostly for small molecules on silicon and metals, r²SCAN+rVV10's energy from the gas was off by 0.38 eV on average (70% of their mean size), and too low in 16. Against seven measured activation energies of eliminations from silanes, halodisilanes and germanes in the gas, r²SCAN+rVV10 with zero-point terms was off by 0.18 eV on average (8%), and missed our mark on the changes between like reactions (0.28 eV off, or about 100% of their mean size). On those molecules ωB97M-V (7%) and CCSD(T) (5%) met our marks. The highest step of one atom's removal didn't predict the measured activation energies of eight whole etches of Si and SiO₂, and missed our mark. Three of those, all by halogens or their atoms, had a stage for which no path to a stable product was found, and the other five were off by 0.8 eV on average (about 80%). These checks, and any counts of repeated searches, are from calculations in our DFT code, another code. The quickest 26 of 28 steps that were searched afresh in both codes had the same sort of outcome, though in one a search found only a part of the path. Their r²SCAN+rVV10 barriers and other energies differed by a mean 0.018 eV (under 2%), and by at most 0.05 eV but for two reaction energies (0.13 and 0.28 eV), whose searches probably found different products. The other 2 weren't compared.", "In a random 44 steps with a whole barrier, a harder search from another seed moved that by a mean 0.04 eV (3%), and lowered no highest saddle by over 0.05 eV, but in two it found only a barrier 0.3 or 0.5 eV (5 or 48%) higher. Of eight with a partial or stray path, it lowered one by 1.05 eV (75% of those barriers' mean). Of 11 with no barrier, it gave a saddle in one. ", "Energies are electronic ones, extrapolated to no smearing, with no zero-point, thermal or entropy terms and no spin–orbit coupling. They hold for this slab and coverage, and the slab's size wasn't varied for this case.", "A surface that earlier steps prepared may not be in its lowest form. "], "reacting_bonds": {"mechanism_searched": "The reacting Si atom gains SH, and the O atom from which it parts gains H.", "site_and_mechanism": "directly", "bonds_to_form": ["Si85–S148", "O78–H149"], "bonds_to_break": ["S148–H149", "Si85–O78"]}, "outcome": "Three saddles were found on the path.", "values": [{"quantity": "barrier", "definition": "The energy of saddle 2 less that of the adsorbed complex. It's the path's largest rise from a minimum to a later saddle. The path itself starts 0.24 eV above the latter, and no barrier between those two was calculated.", "eV": {"r²SCAN+rVV10": 1.86, "CCSD(T) on a cluster": 2.25, "HSE06-D3(BJ)": 1.94, "rev-vdW-DF2": 1.82, "RPBE": 2.22, "ωB97M-V on a cluster": 2.09, "r²SCAN+rVV10 on a finer k-mesh": 1.86}, "agreement": "The slab's 3 methods with dispersion span 0.12 eV, or 6% of r²SCAN+rVV10's value.", "zero_point_term_to_add_eV": {"r²SCAN+rVV10": -0.06}}, {"quantity": "saddle's energy from the gas", "definition": "The energy of saddle 2 less that of the reactants apart. It's negative where the saddle lies below the gas's level.", "eV": {"r²SCAN+rVV10": 1.41, "CCSD(T) on a cluster": 1.81, "HSE06-D3(BJ)": 1.49, "rev-vdW-DF2": 1.41, "RPBE": 2.18, "ωB97M-V on a cluster": 1.65, "r²SCAN+rVV10 on a finer k-mesh": 1.41}, "agreement": "The slab's 3 methods with dispersion agree on the sign, and span 0.08 eV, or 6% of r²SCAN+rVV10's value. RPBE, without dispersion, has the same sign as r²SCAN+rVV10.", "zero_point_term_to_add_eV": {"r²SCAN+rVV10": 0.01}}, {"quantity": "reverse barrier", "definition": "The energy of saddle 2 less that of the path's end. It's the largest such rise on the way back from the path's end.", "eV": {"r²SCAN+rVV10": 1.19, "CCSD(T) on a cluster": 1.45, "HSE06-D3(BJ)": 1.29, "rev-vdW-DF2": 1.25, "RPBE": 1.9, "ωB97M-V on a cluster": 1.33, "r²SCAN+rVV10 on a finer k-mesh": 1.19}, "agreement": "The slab's 3 methods with dispersion span 0.10 eV, or 8% of r²SCAN+rVV10's value.", "zero_point_term_to_add_eV": {"r²SCAN+rVV10": -0.12}}, {"quantity": "adsorption energy", "definition": "The energy of the adsorbed complex less that of the reactants apart. It's negative where the gas binds, before it reacts. Only places near the reacting sites were searched.", "eV": {"r²SCAN+rVV10": -0.45, "CCSD(T) on a cluster": -0.44, "HSE06-D3(BJ)": -0.45, "rev-vdW-DF2": -0.41, "RPBE": -0.04, "ωB97M-V on a cluster": -0.44, "r²SCAN+rVV10 on a finer k-mesh": -0.45}, "agreement": "The slab's 3 methods with dispersion agree on the sign, and span 0.04 eV, or 9% of r²SCAN+rVV10's value. RPBE, without dispersion, has the same sign as r²SCAN+rVV10.", "zero_point_term_to_add_eV": {"r²SCAN+rVV10": 0.06}}, {"quantity": "reaction energy", "definition": "The energy of the products apart less that of the reactants apart. It's negative where the step releases energy. The surface after was relaxed from this path's end, and may not be in its lowest form.", "eV": {"r²SCAN+rVV10": 0.72, "CCSD(T) on a cluster": 0.74, "HSE06-D3(BJ)": 0.58, "rev-vdW-DF2": 0.5, "RPBE": -0.27, "ωB97M-V on a cluster": 0.72, "r²SCAN+rVV10 on a finer k-mesh": 0.72}, "agreement": "The slab's 3 methods with dispersion agree on the sign, and span 0.22 eV, or 31% of r²SCAN+rVV10's value. RPBE, without dispersion, has the opposite sign to r²SCAN+rVV10.", "zero_point_term_to_add_eV": {"r²SCAN+rVV10": 0.09}}, {"quantity": "reaction energy before anything leaves", "definition": "The energy of the path's end less that of the reactants apart.", "eV": {"r²SCAN+rVV10": 0.22, "CCSD(T) on a cluster": 0.36, "HSE06-D3(BJ)": 0.2, "rev-vdW-DF2": 0.16, "RPBE": 0.29, "ωB97M-V on a cluster": 0.32, "r²SCAN+rVV10 on a finer k-mesh": 0.22}, "agreement": "The slab's 3 methods with dispersion agree on the sign, and span 0.06 eV, or 27% of r²SCAN+rVV10's value. RPBE, without dispersion, has the same sign as r²SCAN+rVV10.", "zero_point_term_to_add_eV": {"r²SCAN+rVV10": 0.12}}, {"quantity": "desorption energy of what leaves", "definition": "The energy of the products apart less that of the path's end. It includes the surface's relaxation afterwards, and no barrier to it was searched for.", "eV": {"r²SCAN+rVV10": 0.5, "CCSD(T) on a cluster": 0.38, "HSE06-D3(BJ)": 0.38, "rev-vdW-DF2": 0.34, "RPBE": -0.56, "ωB97M-V on a cluster": 0.4, "r²SCAN+rVV10 on a finer k-mesh": 0.5}, "agreement": "The slab's 3 methods with dispersion agree on the sign, and span 0.16 eV, or 32% of r²SCAN+rVV10's value. RPBE, without dispersion, has the opposite sign to r²SCAN+rVV10.", "zero_point_term_to_add_eV": {"r²SCAN+rVV10": -0.03}}], "rate_constants": {"about": "log₁₀ of rates in s⁻¹ over one saddle at one site, by harmonic transition-state theory. Each takes its method's energies, and r²SCAN+rVV10's quantum vibrations of the atoms that the zero-point terms cover, with those under 50 cm⁻¹ raised to that. The spread is that of the methods with dispersion. It isn't the whole error, since tunnelling, other paths, anharmonic motion and the other atoms' entropy are left out. None is given where a barrier is too low for the theory, or from a molecule that the method binds by under 3kT. They haven't been checked against measurements, and aren't rates of growth or etching.", "tables": [{"of": "From the gas over saddle 2. It's for a free site and an ideal gas at 1 Torr, and holds while adsorbed molecules mostly desorb again. None is given where they would mostly fill the site. ", "rates": [{"celsius": 25, "log10_per_second": {"r²SCAN+rVV10": -22.8, "CCSD(T) on a cluster": -29.7, "HSE06-D3(BJ)": -24.2, "rev-vdW-DF2": -22.8, "RPBE": -35.9, "ωB97M-V on a cluster": -26.9}, "spread_in_decades": 6.9}, {"celsius": 250, "log10_per_second": {"r²SCAN+rVV10": -12.7, "CCSD(T) on a cluster": -16.6, "HSE06-D3(BJ)": -13.5, "rev-vdW-DF2": -12.7, "RPBE": -20.2, "ωB97M-V on a cluster": -15.0}, "spread_in_decades": 3.9}, {"celsius": 600, "log10_per_second": {"r²SCAN+rVV10": -7.1, "CCSD(T) on a cluster": -9.4, "HSE06-D3(BJ)": -7.6, "rev-vdW-DF2": -7.1, "RPBE": -11.6, "ωB97M-V on a cluster": -8.5}, "spread_in_decades": 2.3}]}, {"of": "From the adsorbed complex over saddle 2. The molecule can desorb instead, so this doesn't rank gases by how readily they react. ", "rates": [{"celsius": 25, "log10_per_second": {"r²SCAN+rVV10": -19.4, "CCSD(T) on a cluster": -26.0, "HSE06-D3(BJ)": -20.8, "rev-vdW-DF2": -18.8, "RPBE": null, "ωB97M-V on a cluster": -23.3}, "spread_in_decades": 7.2}, {"celsius": 250, "log10_per_second": {"r²SCAN+rVV10": -6.5, "CCSD(T) on a cluster": -10.3, "HSE06-D3(BJ)": -7.3, "rev-vdW-DF2": -6.2, "RPBE": null, "ωB97M-V on a cluster": -8.8}, "spread_in_decades": 4.1}, {"celsius": 600, "log10_per_second": {"r²SCAN+rVV10": 0.3, "CCSD(T) on a cluster": -1.9, "HSE06-D3(BJ)": -0.1, "rev-vdW-DF2": 0.6, "RPBE": null, "ωB97M-V on a cluster": -1.0}, "spread_in_decades": 2.5}]}, {"of": "Backwards from the path's end over saddle 2. The molecule can desorb instead, so this doesn't rank gases by how readily they react. ", "rates": [{"celsius": 25, "log10_per_second": {"r²SCAN+rVV10": -7.1, "CCSD(T) on a cluster": -11.5, "HSE06-D3(BJ)": -8.8, "rev-vdW-DF2": -8.1, "RPBE": null, "ωB97M-V on a cluster": -9.5}, "spread_in_decades": 4.4}, {"celsius": 250, "log10_per_second": {"r²SCAN+rVV10": 0.6, "CCSD(T) on a cluster": -2.0, "HSE06-D3(BJ)": -0.4, "rev-vdW-DF2": 0.0, "RPBE": null, "ωB97M-V on a cluster": -0.8}, "spread_in_decades": 2.6}, {"celsius": 600, "log10_per_second": {"r²SCAN+rVV10": 4.6, "CCSD(T) on a cluster": 3.1, "HSE06-D3(BJ)": 4.0, "rev-vdW-DF2": 4.3, "RPBE": null, "ωB97M-V on a cluster": 3.8}, "spread_in_decades": 1.5}]}]}, "notes": ["Where two minima follow each other on the path, the saddle between them wasn't located. They can differ in conformation or in bonding.", "A separate search over sites and conformers found no product of this equation alone that lies more than 0.05 eV below this path's."], "states": {"about": "All of these are r²SCAN+rVV10's, unless a key names another method. An atom's number is its place in the cell, and a bonded neighbour is any atom within about 1.3 times the sum of the covalent radii, which at a saddle can be a mere contact. Energies count from the surface before the step, with any arriving gas far away. An imaginary wavenumber is from DFT's curvature along a direction that the optimiser's model gave, so its size is roughly a lower limit. Stiff vibrations are the harmonic ones above 1300 cm⁻¹, of the atoms around the reacting bonds alone. A slab's gap and edges are those of the whole thin slab at its k-points, surface states and underside included, so they aren't the material's own. Where a molecule has no bound empty level, its LUMO is a state of its box. The dipole is the whole cell's, and is positive where its positive end is on top. Bader's charges are from VASP's smooth valence density, in basins that critic2 found, and in tests lay up to 0.23 e from those of our DFT code (about 6% of Si's, and 10% of H's). ", "in_order": [{"state": "the surface before the step", "is": "a minimum", "lengths_Å": {"Si85–O78": 1.58}, "bonded_neighbours_Å": {"O78": "Si85 1.58, Si66 1.62", "Si85": "F145 1.57, F146 1.58, F144 1.60, O78 1.58"}, "bader_charges_e": {"O78": -1.63, "Si85": 3.29}, "gap_eV": {"r²SCAN+rVV10": 6.26, "HSE06-D3(BJ)": 7.45}, "band_edges_from_the_vacuum_eV": {"r²SCAN+rVV10": {"highest_filled": -8.18, "lowest_empty": -1.92}, "HSE06-D3(BJ)": {"highest_filled": -9.12, "lowest_empty": -1.66}}, "dipole_e_Å": -0.07, "angles_deg": {"Si85–O78–Si66": 161}}, {"state": "the arriving gas", "is": "a molecule of H₂S", "lengths_Å": {"S148–H149": 1.34}, "stiff_vibrations_per_cm": [2692, 2705], "bonded_neighbours_Å": {"S148": "H149 1.34, H150 1.34", "H149": "S148 1.34"}, "bader_charges_e": {"S148": 0.12, "H149": -0.06}, "homo_lumo_gap_eV": {"r²SCAN+rVV10": 6.15, "HSE06-D3(BJ)": 6.45}}, {"state": "the adsorbed complex", "is": "a minimum off the path, the lowest that was found with the gas whole, which may lie at another site", "energy_eV": -0.45, "lengths_Å": {"S148–H149": 1.34, "S148–H138": 2.31, "H150–O136": 2.37}, "stiff_vibrations_per_cm": [2639, 2685], "bonded_neighbours_Å": {"O136": "H142 0.98, Si90 1.60", "H138": "O132 0.98", "S148": "H149 1.34, H150 1.35", "H149": "S148 1.34", "H150": "S148 1.35"}, "bader_charges_e": {"O136": -1.52, "H138": 0.65, "S148": 0.07, "H149": -0.02, "H150": 0.01, "sum over the atoms from the gas": 0.05}, "gap_eV": {"r²SCAN+rVV10": 5.26, "HSE06-D3(BJ)": 6.11}, "dipole_e_Å": -0.08}, {"state": "the path's start", "is": "a minimum", "energy_eV": -0.21, "lengths_Å": {"Si85–S148": 3.92, "O78–H149": 5.33, "S148–H149": 1.34, "Si85–O78": 1.59}}, {"state": "saddle 1", "is": "a saddle", "energy_eV": 0.71, "lengths_Å": {"Si85–S148": 2.86, "O78–H149": 3.17, "S148–H149": 1.35, "Si85–O78": 1.66}, "angles_deg": {"H149–S148–Si85": 106, "O78–Si85–S148": 83, "S148–H149–O78": 75, "Si85–O78–H149": 86}, "stiff_vibrations_per_cm": [2647, 2696], "bonded_neighbours_Å": {"O78": "Si66 1.60, Si85 1.66", "Si85": "F144 1.63, F145 1.64, F146 1.68, O78 1.66, O77 1.82", "S148": "H150 1.34, H149 1.35", "H149": "S148 1.35"}, "bader_charges_e": {"O78": -1.63, "Si85": 3.27, "S148": 0.1, "H149": 0.0}, "gap_eV": {"r²SCAN+rVV10": 5.74, "HSE06-D3(BJ)": 6.6}, "dipole_e_Å": 0.04, "other_bonds_since_the_reactants": "O77–Si85 formed"}, {"state": "intermediate 1", "is": "a minimum", "energy_eV": 0.68, "lengths_Å": {"Si85–S148": 2.54, "O78–H149": 2.91, "S148–H149": 1.35, "Si85–O78": 1.68}, "other_bonds_since_the_reactants": "O77–Si85 formed"}, {"state": "saddle 2", "is": "a saddle", "energy_eV": 1.41, "lengths_Å": {"Si85–S148": 2.36, "O78–H149": 1.29, "S148–H149": 1.58, "Si85–O78": 1.87}, "angles_deg": {"H149–S148–Si85": 61, "O78–Si85–S148": 78, "S148–H149–O78": 139, "Si85–O78–H149": 82}, "imaginary_wavenumber_per_cm": 862, "stiff_vibrations_per_cm": [1492, 2685], "bonded_neighbours_Å": {"O78": "Si66 1.64, Si85 1.87", "Si85": "F144 1.62, F145 1.63, F146 1.67, O77 1.86, O78 1.87, S148 2.36", "S148": "H150 1.34, H149 1.58, Si85 2.36", "H149": "S148 1.58"}, "bader_charges_e": {"O78": -1.52, "Si85": 3.23, "S148": -0.41, "H149": 0.42}, "gap_eV": {"r²SCAN+rVV10": 6.0, "HSE06-D3(BJ)": 6.88}, "dipole_e_Å": -0.12, "other_bonds_since_the_reactants": "O77–Si85 formed"}, {"state": "intermediate 2", "is": "a minimum", "energy_eV": 0.8, "lengths_Å": {"Si85–S148": 2.19, "O78–H149": 0.97, "S148–H149": 3.0, "Si85–O78": 2.62}, "other_bonds_since_the_reactants": "O77–Si85 formed"}, {"state": "intermediate 3", "is": "a minimum", "energy_eV": 0.77, "lengths_Å": {"Si85–S148": 2.17, "O78–H149": 0.97, "S148–H149": 3.61, "Si85–O78": 2.66}, "other_bonds_since_the_reactants": "O77–Si85 formed"}, {"state": "saddle 3", "is": "a saddle", "energy_eV": 0.77, "lengths_Å": {"Si85–S148": 2.16, "O78–H149": 0.97, "S148–H149": 3.66, "Si85–O78": 2.75}, "angles_deg": {"H149–S148–Si85": 50, "O78–Si85–S148": 91, "S148–H149–O78": 75, "Si85–O78–H149": 84}, "stiff_vibrations_per_cm": [2689, 3717], "bonded_neighbours_Å": {"O78": "H149 0.97, Si66 1.63", "Si85": "F144 1.58, F145 1.61, F146 1.61, O77 2.14, S148 2.16", "S148": "H150 1.34, Si85 2.16", "H149": "O78 0.97"}, "bader_charges_e": {"O78": -1.48, "Si85": 3.16, "S148": -0.59, "H149": 0.67}, "gap_eV": {"r²SCAN+rVV10": 5.24, "HSE06-D3(BJ)": 6.09}, "dipole_e_Å": -0.23}, {"state": "the path's end", "is": "a minimum", "energy_eV": 0.22, "lengths_Å": {"Si85–S148": 2.1, "O78–H149": 0.97, "S148–H149": 4.56, "Si85–O78": 3.59}, "stiff_vibrations_per_cm": [2663, 3562], "bonded_neighbours_Å": {"O78": "H149 0.97, Si66 1.61", "Si85": "F144 1.57, F145 1.57, F146 1.58, S148 2.10", "S148": "H150 1.34, Si85 2.10", "H149": "O78 0.97"}, "bader_charges_e": {"O78": -1.51, "Si85": 3.15, "S148": -0.6, "H149": 0.7}, "gap_eV": {"r²SCAN+rVV10": 6.26, "HSE06-D3(BJ)": 7.06}, "dipole_e_Å": 0.32}, {"state": "the surface after the step", "is": "a minimum", "lengths_Å": {"O78–H149": 0.98}, "stiff_vibrations_per_cm": [3425], "bonded_neighbours_Å": {"O78": "H149 0.98, Si66 1.63", "H149": "O78 0.98"}, "bader_charges_e": {"O78": -1.5, "H149": 0.69}, "gap_eV": {"r²SCAN+rVV10": 6.24, "HSE06-D3(BJ)": 7.42}, "band_edges_from_the_vacuum_eV": {"r²SCAN+rVV10": {"highest_filled": -8.14, "lowest_empty": -1.9}, "HSE06-D3(BJ)": {"highest_filled": -9.07, "lowest_empty": -1.65}}, "dipole_e_Å": -0.03}, {"state": "the leaving gas", "is": "a molecule of SiHSF₃", "lengths_Å": {"Si85–S148": 2.09}, "stiff_vibrations_per_cm": [2667], "bonded_neighbours_Å": {"Si85": "F145 1.57, F146 1.57, F144 1.57, S148 2.09", "S148": "H150 1.34, Si85 2.09"}, "bader_charges_e": {"Si85": 3.15, "S148": -0.63}, "homo_lumo_gap_eV": {"r²SCAN+rVV10": 6.65, "HSE06-D3(BJ)": 7.19}}]}, "structures": {"about": "Positions in Å of the reacting groups and the atoms that hold them, with the vacuum along +z. The minima and saddles are r²SCAN+rVV10's. The slab is periodic in its plane, so two bonded atoms may be printed a cell apart.", "the path's start": "Si66 4.15 0.93 12.49; O77 1.24 -0.76 13.06; O78 3.79 -0.08 13.71; Si85 2.92 -0.93 14.74; F144 3.91 -1.18 15.98; F145 2.65 -2.43 14.33; F146 1.76 -0.15 15.47; S148 4.33 1.32 17.62; H149 4.37 2.41 18.39; H150 3.55 0.65 18.48", "saddle 1": "Si66 4.11 0.89 12.55; O77 1.14 -0.87 13.26; O78 3.61 0.02 13.80; Si85 2.40 -0.83 14.57; F144 1.68 -1.60 15.81; F145 3.01 -2.27 14.08; F146 1.63 0.57 15.09; S148 4.02 -0.33 16.87; H149 4.54 0.90 16.70; H150 2.99 0.10 17.61", "saddle 2": "Si66 4.10 0.88 12.56; O77 1.16 -0.88 13.26; O78 3.57 0.02 13.85; Si85 2.25 -0.93 14.77; F144 1.23 -1.73 15.74; F145 2.96 -2.30 14.24; F146 1.53 0.52 15.15; S148 3.87 -0.56 16.45; H149 4.12 0.03 15.01; H150 3.29 0.53 16.97", "saddle 3": "Si66 4.15 0.89 12.44; O77 1.09 -0.94 13.45; O78 3.88 -0.27 13.55; Si85 2.07 -1.38 15.30; F144 0.77 -2.01 15.93; F145 2.69 -2.49 14.31; F146 1.84 0.21 15.45; S148 3.61 -1.64 16.79; H149 3.90 -1.17 13.18; H150 3.54 -0.40 17.30", "the path's end": "Si66 4.15 0.95 12.48; O77 1.24 -0.78 13.05; O78 3.79 0.00 13.73; Si85 2.43 -2.26 16.17; F144 1.05 -2.92 16.53; F145 2.76 -2.45 14.65; F146 2.23 -0.71 16.39; S148 4.04 -2.90 17.36; H149 2.97 -0.51 13.62; H150 4.06 -1.74 18.04"}, "run_times": ["search for the lowest product with the learned potential PET-MAD and D3(BJ), 2 runs (147 to 150 atoms): 431 to 991 s each on 16 vCPUs (AMD EPYC, Intel Xeon).", "relaxations with the learned potential PET-MAD and D3(BJ) (147 atoms): 961 s on 8 vCPUs (AMD EPYC).", "search for the step's paths with the learned potential PET-MAD and D3(BJ) (150 atoms): 5,058 s on 16 vCPUs (AMD EPYC).", "starts for a second search with the learned potential PET-MAD and D3(BJ) (150 atoms): 478 s on 8 vCPUs (Intel Xeon).", "searches for saddles and their ends with a learned potential, and not DFT (150 atoms): 41 s on one shared H100.", "single points on a second search's paths with the learned potential PET-MAD and D3(BJ) (150 atoms): 296 s on 4 vCPUs (AMD EPYC).", "first guesses at the step's saddles with the learned potential PET-MAD and D3(BJ) (150 atoms): 681 s on 16 vCPUs (AMD EPYC).", "relaxations with a learned potential, and not DFT (144 atoms): 42 s on one shared H100.", "checks of the proposed structures with the learned potential PET-MAD and D3(BJ) (150 atoms): 52 s on 8 vCPUs (Intel Xeon).", "single points of a molecule or a capped cluster in HSE06-D3(BJ), ωB97M-V, r²SCAN+rVV10, in a triple-zeta basis, in PySCF, 9 runs (3 to 18 atoms): 10 to 198 s each on 8 vCPUs (AMD EPYC, Intel Xeon).", "CCSD(T) of a molecule or a capped cluster in a triple-zeta basis, with MP2 in a quadruple-zeta one, in PySCF, 6 runs (15 to 18 atoms): 377 to 1,113 s each on 16 vCPUs (AMD EPYC, Intel Xeon).", "CCSD(T) of a molecule or a capped cluster in a triple-zeta basis, with MP2 in a quadruple-zeta one, in PySCF, 3 runs (3 to 12 atoms): 8 to 57 s each on 8 vCPUs (Intel Xeon)."]}